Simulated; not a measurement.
{"series": "Guests making the same hops into vacancies of amorphous Ru₇₀Ta₃₀, in which only the guest changes", "guest": "W", "host": "amorphous Ru₇₀Ta₃₀", "what": "One W atom on a site of Ru, hopping into a vacancy of that site's element beside it. A real glass needn't diffuse by vacancies, which can close up, above all when it's warm.", "method": "Plane-wave PAW DFT in our DFT code, in neutral cells at the host's own lattice, with a Gaussian smearing of 0.1 eV and no vibrational terms. r²SCAN relaxed the atoms to about 0.025 eV/Å, and ran climbing-image elastic bands to 0.06, at the one k-point (¼, ¼, ¼) and without the program's default test that a top has only one unstable direction. Its energies are single points with a search for lower electronic states, on a shifted 2×2×2 mesh, with a smooth cutoff centred on 510 eV, and are extrapolated to no smearing. PBEsol and RPBE have the same structures, scaled to the host's volume in that functional, with no relaxation or search of their own, so a very low barrier can come out negative. They start from r²SCAN's state, or for a foreign guest from V to Ni afresh, with a moment on it.", "search": "The learned potential PET-MAD-S 1.6 tried 24 random vacancies, each with up to three of its nearest like atoms. 16 stayed open at both ends of a hop with a barrier, and each took its easiest such hop. r²SCAN ran 12 of them for the host's own atom, and these are among those that it confirmed. So they aren't a fair sample of all its sites, and probably favour that atom over a guest. A guest starts from that atom's band. The potential also relaxed three bowed paths for it, and r²SCAN ran the lowest that went another way, if that was about as low. Other neighbours' hops, and the vacancy's way back round the guest, weren't tried.", "definitions": "The substitution energy is that of exchanging a host atom for the guest, with both elements as reservoirs. It and the binding count from any lower state to which the host relaxed once its atom was put back (host_settled_by_eV). A vacancy's formation energy is against its own element too. The binding is positive where the guest makes the vacancy cheaper to form. The barrier is the path's top over its start. The activation over the host's own atom is the guest's barrier, less that atom's on the same hop and less the binding. An element's reference is its crystal, relaxed in each functional: body-centred cubic W; hexagonal close-packed Ru. A rate is (kT/h) exp(−barrier/kT), with that prefactor assumed, for a guest that is already at the start. It ignores the hop back, and so is no rate of diffusion. Neighbours lie within 0.45 Å of the sum of the two covalent radii. Charges and volumes are Bader's, and are null where the program warned of unstable basins at or beside the guest, and for Be, whose charges proved erratic. Moments are Hirshfeld's, and in a host that is otherwise no magnet a small one on the cell alone may be an artefact. atoms_near lists those within 3.6 Å of the guest, by their x, y and z from it in Å. band is at the one k-point, and gives each image's distance of the guest from its start in Å, and its energy in eV. Of the other bands, an unfinished one was usually stopped as too high, so its top is no saddle, and one to no well ends under 0.05 eV below its top. band's_warnings are the program's own codes. estimated_change_at_a_relaxed_volume_eV comes from the pressures and the bulk modulus, and isn't included in any value.", "lab_check": "This missed its check. In 14 cases in glasses of metals alone, changes between guests in the main method's mean activation over the host's own atom were set against those in measured activation energies of diffusion (Hahn et al., 1987; Dörner and Mehrer, 1991; Sharma et al., 1994; Faupel et al., 2003). They were off by a mean of 0.28 eV, or 99% of their measured size, and 3 of the 6 over 0.3 eV had the right sign. No barrier, binding, substitution energy or vacancy's energy was checked by itself.", "known_errors": "Sites differ, and one guest's barriers in one host scatter by a median 60% of their mean. A missed path leaves a barrier too high. Twice as many bowed paths from another seed moved 48 barriers by a mean of 0.000 eV (0.0% of their mean size). Going from the one k-point to the mesh moved 1309 barriers of voids and vacancies by a mean of 0.05 eV (5% of their mean size), and a 3×3×3 mesh then moved 16 voids' barriers by a mean of 0.02 eV (1% of their mean size). VASP's r²SCAN, on the same structures, differed from 23 barriers by a mean of 0.005 eV (0.5% of their mean size). The test of a top's order left 13 voids' barriers unchanged, 12 of them in metallic glasses. Three more, in trial cells of nitrides, gave no comparison, as the repeat found a lower start. No larger cell was tried.", "the_host": {"cells": "3 periodic cells with no surface, chosen from four or five for a low energy and no strong Bragg peak, though so small a cell can be partly ordered or demixed. Learned potentials quenched them from the melt (NEP89, under 1 GPa, at about 100 K/ps; PET-MAD-S 1.6 at about 60 K/ps). The learned PET-MAD-S 1.6 annealed each briefly and kept whichever of 460 or more local disturbances, swaps of unlike atoms among them, lowered it, and r²SCAN relaxed it to about zero stress. Such a glass can still settle further, and a deposited film can be more porous, less pure or crystalline.", "atoms_in_a_cell": {"Ru": 70, "Ta": 30}, "in_r²SCAN_without_spin": {"density_g_cm3": 13.65, "one_cell's_rough_bulk_modulus_GPa": 280, "states_at_the_Fermi_level_per_eV_and_atom": 0.82, "mean_Bader_charges_e": {"Ru": -0.55, "Ta": 1.28}}}, "over_the_hops": {"on_Ru_sites": {"substitution_energy_eV": {"count": 4, "mean": {"r²SCAN": 0.47, "PBEsol": 0.4, "RPBE": 0.4}, "r²SCAN's_range": [0.24, 0.69], "r²SCAN's_standard_error": 0.11, "methods'_agreement_beyond_0.05_eV": {"on_each_member's_sign": {"agree": 4, "disagree": 0}, "on_each_pair's_order": {"agree": 5, "disagree": 0, "too_close_to_tell": 1}}}, "activation_over_the_host's_own_atom_eV": {"count": 4, "mean": {"r²SCAN": -0.27, "PBEsol": -0.3, "RPBE": -0.23}, "r²SCAN's_range": [-0.64, 0.16], "r²SCAN's_standard_error": 0.16, "methods'_agreement_beyond_0.05_eV": {"on_each_member's_sign": {"agree": 4, "disagree": 0}, "on_each_pair's_order": {"agree": 5, "disagree": 0, "too_close_to_tell": 1}}}}}, "hops": [{"hop": 1, "cell": 1, "between_sites_of": "Ru", "substitution_energy_eV": {"r²SCAN": 0.6, "PBEsol": 0.55, "RPBE": 0.53}, "activation_over_the_host's_own_atom_eV": {"r²SCAN": -0.28, "PBEsol": -0.33, "RPBE": -0.23}, "barrier_of_the_host's_own_atom_eV": {"r²SCAN": 0.1, "PBEsol": 0.12, "RPBE": 0.08}, "vacancy's_formation_energy_with_no_guest_eV": {"r²SCAN": 2.26, "PBEsol": 2.39, "RPBE": 2.13}, "in_r²SCAN": {"with_no_vacancy": {"distance_from_the_site_Å": 0.2, "neighbours": {"Ru": {"count": 7, "shortest_Å": 2.46, "mean_Å": 2.71}, "Ta": {"count": 5, "shortest_Å": 2.82, "mean_Å": 2.97}}, "charge_e": 0.33, "volume_Å³": 15.5, "moment_μB": 0.0}, "at_the_start": {"neighbours": {"Ru": {"count": 8, "shortest_Å": 2.41, "mean_Å": 2.96}, "Ta": {"count": 5, "shortest_Å": 2.85, "mean_Å": 2.97}}, "charge_e": 0.25, "volume_Å³": 17.8, "moment_μB": 0.0, "atoms_near": "Ru 2.41 0.04 -0.08; Ru -1.78 1.61 0.58; Ta -2.21 -1.28 1.26; Ru -2.57 0.05 -1.29; Ta -0.01 -2.85 -0.59; Ta -0.65 -0.75 -2.79; Ta 1.15 2.71 -0.55; Ru -0.78 2.07 -2.06; Ru -0.75 0.84 2.86; Ta 1.67 1.55 2.11; Ru 1.92 0.91 -2.39; Ru 1.71 -1.69 -2.12; Ru 2.36 -2.41 0.58"}, "at_the_top": {"neighbours": {"Ru": {"count": 9, "shortest_Å": 2.38, "mean_Å": 3.07}, "Ta": {"count": 5, "shortest_Å": 2.72, "mean_Å": 3.04}}, "charge_e": 0.35, "volume_Å³": 17.9, "moment_μB": 0.0, "atoms_near": "Ru 2.32 0.28 -0.49; Ru -1.73 1.83 0.15; Ta -2.38 -1.03 0.83; Ru -0.79 1.08 2.45; Ta -0.19 -2.67 -1.05; Ru -2.60 0.25 -1.64; Ta 1.80 1.82 1.79; Ru 2.26 -2.20 0.09; Ta 1.09 2.88 -0.95; Ta -0.69 -0.49 -3.17; Ru 1.64 -1.50 -2.49; Ru -0.41 -3.11 1.28; Ru -0.82 2.29 -2.50; Ru 1.81 1.11 -2.80"}, "moving_most_across_the_top": "the guest", "at_the_end": {"neighbours": {"Ru": {"count": 8, "shortest_Å": 2.48, "mean_Å": 2.73}, "Ta": {"count": 4, "shortest_Å": 2.93, "mean_Å": 2.99}}, "charge_e": 0.43, "volume_Å³": 16.0, "moment_μB": 0.0}, "jump_Å": 1.99, "neighbours_left_behind": 6, "other_atoms_that_moved_over_1_Å": [], "band": [[0.0, 0.0], [0.1, 0.0], [0.5, 0.06], [1.0, -0.28], [1.4, -0.74], [1.8, -1.18], [2.0, -1.38]], "moved_with_spin": false, "rise_in_the_cell's_pressure_from_start_to_top_GPa": -0.06, "estimated_change_at_a_relaxed_volume_eV": {"barrier": 0.0}}}, {"hop": 2, "cell": 1, "between_sites_of": "Ru", "substitution_energy_eV": {"r²SCAN": 0.35, "PBEsol": 0.23, "RPBE": 0.27}, "activation_over_the_host's_own_atom_eV": {"r²SCAN": 0.16, "PBEsol": 0.13, "RPBE": 0.19}, "barrier_of_the_host's_own_atom_eV": {"r²SCAN": 0.73, "PBEsol": 0.59, "RPBE": 0.6}, "vacancy's_formation_energy_with_no_guest_eV": {"r²SCAN": 1.23, "PBEsol": 1.34, "RPBE": 1.17}, "in_r²SCAN": {"with_no_vacancy": {"distance_from_the_site_Å": 0.1, "neighbours": {"Ru": {"count": 9, "shortest_Å": 2.55, "mean_Å": 2.81}, "Ta": {"count": 4, "shortest_Å": 2.67, "mean_Å": 2.95}}, "charge_e": 0.48, "volume_Å³": 14.9, "moment_μB": 0.0}, "at_the_start": {"neighbours": {"Ru": {"count": 8, "shortest_Å": 2.59, "mean_Å": 2.82}, "Ta": {"count": 5, "shortest_Å": 2.67, "mean_Å": 3.09}}, "charge_e": 0.47, "volume_Å³": 16.2, "moment_μB": 0.0, "atoms_near": "Ru -1.01 1.83 1.53; Ru 1.94 -1.49 0.93; Ta -2.15 -1.07 -1.17; Ru -0.57 0.44 -2.60; Ta 1.59 1.66 1.46; Ru 1.77 -1.16 -1.76; Ru -2.17 -0.62 1.62; Ru 0.14 -2.82 -0.67; Ru 3.02 0.65 -0.35; Ta -0.37 -2.41 1.96; Ru 0.20 -0.15 3.13; Ta 1.62 1.61 -2.32"}, "at_the_top": {"neighbours": {"Ru": {"count": 11, "shortest_Å": 2.48, "mean_Å": 3.1}, "Ta": {"count": 5, "shortest_Å": 2.67, "mean_Å": 3.1}}, "charge_e": 0.41, "volume_Å³": 17.5, "moment_μB": 0.0, "atoms_near": "Ru -0.78 0.85 2.20; Ru -0.39 -0.34 -2.57; Ta 1.80 0.32 1.95; Ru -1.72 -1.72 1.61; Ta -1.88 -1.90 -1.18; Ru -2.87 0.43 0.71; Ru 1.86 -1.76 -1.62; Ta 1.83 0.86 -2.30; Ta -2.38 1.27 -1.56; Ru -0.12 2.96 -1.16; Ru 3.25 0.06 -0.30; Ru 0.28 -3.33 -0.35; Ru 0.63 3.02 1.43; Ru 2.46 -2.21 0.84; Ru -1.87 2.88 0.67"}, "moving_most_across_the_top": "the guest", "at_the_end": {"neighbours": {"Ru": {"count": 9, "shortest_Å": 2.53, "mean_Å": 2.87}, "Ta": {"count": 4, "shortest_Å": 2.71, "mean_Å": 2.86}}, "charge_e": 0.4, "volume_Å³": 15.7, "moment_μB": 0.0}, "jump_Å": 1.77, "neighbours_left_behind": 5, "other_atoms_that_moved_over_1_Å": ["Ru 1.2"], "band": [[0.0, 0.0], [0.1, 0.17], [0.1, 0.3], [0.1, 0.38], [0.2, 0.37], [0.9, 0.87], [1.6, 0.24], [1.8, -0.03], [1.9, -0.14], [1.8, -0.16], [1.8, -0.29]], "moved_with_spin": false, "rise_in_the_cell's_pressure_from_start_to_top_GPa": -0.35, "estimated_change_at_a_relaxed_volume_eV": {"barrier": -0.02}}}, {"hop": 3, "cell": 2, "between_sites_of": "Ru", "substitution_energy_eV": {"r²SCAN": 0.24, "PBEsol": 0.21, "RPBE": 0.19}, "activation_over_the_host's_own_atom_eV": {"r²SCAN": -0.33, "PBEsol": -0.39, "RPBE": -0.29}, "barrier_of_the_host's_own_atom_eV": {"r²SCAN": 0.7, "PBEsol": 0.56, "RPBE": 0.57}, "vacancy's_formation_energy_with_no_guest_eV": {"r²SCAN": 2.41, "PBEsol": 2.62, "RPBE": 2.3}, "in_r²SCAN": {"with_no_vacancy": {"distance_from_the_site_Å": 0.1, "neighbours": {"Ru": {"count": 8, "shortest_Å": 2.49, "mean_Å": 2.58}, "Ta": {"count": 4, "shortest_Å": 2.79, "mean_Å": 3.15}}, "charge_e": 0.65, "volume_Å³": 13.7, "moment_μB": 0.0}, "at_the_start": {"neighbours": {"Ru": {"count": 8, "shortest_Å": 2.47, "mean_Å": 2.71}, "Ta": {"count": 4, "shortest_Å": 2.84, "mean_Å": 3.15}}, "charge_e": 0.63, "volume_Å³": 15.3, "moment_μB": 0.0, "atoms_near": "Ru -1.52 -0.52 1.88; Ru -0.93 -1.79 -1.50; Ru -0.32 2.14 1.35; Ru 1.24 -1.09 1.98; Ru 1.25 -0.47 -2.32; Ru 2.71 -0.04 -0.12; Ta 1.39 2.23 -1.07; Ru 1.56 -2.47 -0.40; Ta -1.12 0.96 -2.69; Ru -1.10 2.90 -0.97; Ta -0.79 -3.07 0.84; Ta 2.28 1.51 2.06"}, "at_the_top": {"neighbours": {"Ru": {"count": 9, "shortest_Å": 2.45, "mean_Å": 2.85}, "Ta": {"count": 4, "shortest_Å": 2.76, "mean_Å": 3.15}}, "charge_e": 0.58, "volume_Å³": 16.0, "moment_μB": 0.0, "atoms_near": "Ru -0.05 -2.06 -1.34; Ru -0.82 -0.59 2.25; Ru 0.62 1.98 1.59; Ru 1.71 -1.08 1.82; Ta -0.33 0.74 -2.64; Ru -0.28 2.68 -0.82; Ru -2.01 1.89 0.90; Ru 2.00 -0.68 -2.05; Ta 2.16 1.97 -0.78; Ru -2.28 -2.19 0.55; Ta -2.53 -1.38 -1.79; Ta -0.01 -3.23 1.05; Ru 3.50 -0.25 0.06"}, "moving_most_across_the_top": "the guest", "at_the_end": {"neighbours": {"Ru": {"count": 8, "shortest_Å": 2.55, "mean_Å": 2.82}, "Ta": {"count": 5, "shortest_Å": 2.81, "mean_Å": 3.16}}, "charge_e": 0.43, "volume_Å³": 16.5, "moment_μB": 0.0}, "jump_Å": 1.95, "neighbours_left_behind": 6, "other_atoms_that_moved_over_1_Å": [], "band": [[0.0, 0.0], [0.2, 0.04], [0.4, 0.2], [0.9, 0.45], [1.2, 0.24], [1.6, 0.0], [1.9, -0.39], [2.0, -0.67], [2.0, -0.81], [2.0, -0.72], [1.9, -0.7]], "band's_warnings": ["neb_end_point"], "moved_with_spin": false, "rise_in_the_cell's_pressure_from_start_to_top_GPa": -0.21, "estimated_change_at_a_relaxed_volume_eV": {"barrier": 0.0}}}, {"hop": 4, "cell": 3, "between_sites_of": "Ru", "substitution_energy_eV": {"r²SCAN": 0.69, "PBEsol": 0.63, "RPBE": 0.6}, "activation_over_the_host's_own_atom_eV": {"r²SCAN": -0.64, "PBEsol": -0.61, "RPBE": -0.56}, "barrier_of_the_host's_own_atom_eV": {"r²SCAN": 0.39, "PBEsol": 0.33, "RPBE": 0.33}, "vacancy's_formation_energy_with_no_guest_eV": {"r²SCAN": 1.48, "PBEsol": 1.52, "RPBE": 1.36}, "in_r²SCAN": {"with_no_vacancy": {"distance_from_the_site_Å": 0.1, "neighbours": {"Ru": {"count": 7, "shortest_Å": 2.45, "mean_Å": 2.74}, "Ta": {"count": 5, "shortest_Å": 2.58, "mean_Å": 2.86}}, "charge_e": 0.27, "volume_Å³": 14.9, "moment_μB": 0.0}, "at_the_start": {"neighbours": {"Ru": {"count": 5, "shortest_Å": 2.4, "mean_Å": 2.63}, "Ta": {"count": 6, "shortest_Å": 2.65, "mean_Å": 3.03}}, "charge_e": 0.27, "volume_Å³": 16.3, "moment_μB": 0.0, "atoms_near": "Ru -0.87 1.85 1.26; Ru -1.64 -1.41 -1.17; Ru 2.50 -0.24 0.27; Ru 0.68 -2.46 -0.01; Ta 0.96 0.10 2.47; Ta -0.58 1.32 -2.28; Ta 1.44 -1.42 -2.28; Ta -2.82 1.15 -0.32; Ta 1.34 2.87 -0.14; Ru 2.00 1.16 -2.20; Ru -0.16 -2.52 2.47; Ta -2.63 -0.24 2.37"}, "at_the_top": {"neighbours": {"Ru": {"count": 5, "shortest_Å": 2.39, "mean_Å": 2.58}, "Ta": {"count": 7, "shortest_Å": 2.64, "mean_Å": 3.21}}, "charge_e": 0.33, "volume_Å³": 16.5, "moment_μB": 0.0, "atoms_near": "Ru -1.32 -1.08 -1.67; Ru -0.57 2.16 0.96; Ru 1.04 -2.27 -0.44; Ta 1.35 0.67 2.17; Ru 2.67 0.16 -0.10; Ru 0.14 -1.99 2.04; Ta -0.22 1.65 -2.41; Ta -2.53 1.57 -0.60; Ta 1.69 -0.92 -2.56; Ta -2.39 0.24 2.18"}, "moving_most_across_the_top": "the guest", "at_the_end": {"neighbours": {"Ru": {"count": 6, "shortest_Å": 2.46, "mean_Å": 2.71}, "Ta": {"count": 6, "shortest_Å": 2.77, "mean_Å": 3.09}}, "charge_e": 0.26, "volume_Å³": 16.7, "moment_μB": 0.0}, "jump_Å": 2.05, "neighbours_left_behind": 4, "other_atoms_that_moved_over_1_Å": ["Ta 1.1"], "band": [[0.0, 0.0], [0.3, 0.05], [0.7, 0.13], [1.3, -0.04], [1.9, -0.49], [2.0, -0.53], [2.0, -0.63]], "moved_with_spin": false, "rise_in_the_cell's_pressure_from_start_to_top_GPa": -0.2, "estimated_change_at_a_relaxed_volume_eV": {"barrier": -0.01}}}], "run_times": ["r²SCAN relaxations and elastic bands in our DFT code, for a hop into a vacancy, 3 runs (99 atoms): 30 to 74 s each on one H200.", "searches for lower electronic states, and single points in r²SCAN, PBEsol and RPBE, in our DFT code, 6 runs (99 to 100 atoms): 44 to 164 s each on one H200.", "a search for paths on the learned potential PET-MAD-S 1.6, 4 runs (99 atoms): 340 to 748 s each on 4 vCPUs (AMD EPYC).", "r²SCAN relaxations and elastic bands in our DFT code, for a hop into a vacancy, 4 runs (99 atoms): 576 to 2,055 s each on 16 vCPUs (AMD EPYC, Intel Xeon).", "searches for lower electronic states, and single points in r²SCAN, PBEsol and RPBE, in our DFT code, 7 runs (99 to 100 atoms): 2,216 to 11,897 s each on 16 vCPUs (AMD EPYC, AMD EPYC 9755, Intel Xeon).", "r²SCAN relaxations in our DFT code, of a guest on the host's site, 4 runs (100 atoms): 181 to 610 s each on 8 vCPUs (AMD EPYC, Intel Xeon).", "r²SCAN relaxations and elastic bands in our DFT code, for a hop into a vacancy (99 atoms): 37 s on one H100.", "searches for lower electronic states, and single points in r²SCAN, PBEsol and RPBE, in our DFT code, 2 runs (99 to 100 atoms): 60 to 159 s each on one H100.", "r²SCAN relaxation of an element's crystal in our DFT code, 2 runs (1 to 2 atoms): 9 to 12 s each on 8 vCPUs (AMD EPYC).", "PBEsol relaxation of an element's crystal in our DFT code, 2 runs (1 to 2 atoms): 7 to 9 s each on 8 vCPUs (AMD EPYC).", "RPBE relaxation of an element's crystal in our DFT code, 2 runs (1 to 2 atoms): 8 s each on 8 vCPUs (AMD EPYC)."]}